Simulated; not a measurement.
{"formula": "LaFe4Sb12", "space_group": "Im-3", "property": "a calculation that gave no result", "of": "the elastic constants, and the bulk, shear and Young's moduli", "method": {"name": "small strains, starting from the crystal as relaxed in rev-vdW-DF2", "program": "VASP 6.6.1", "in_general": "The cell is strained slightly along each independent direction, its atoms are relaxed, and the elastic constants are read from the stresses, in the ground state's own method and magnetic order. The moduli are Hill's means for a dense polycrystal at 0 K. They say how a perfect crystal gives at first, and nothing of when it yields or breaks. Our DFT code, VASP or ABINIT gives the forces and stresses, and our own scripts fit the constants to them. Outside our DFT code they also relax the atoms, and they correct VASP's stress for its cutoff."}, "notes": ["Its times may leave out other runs that it had begun."], "structure": {"cell": {"a": 9.148}, "sites": [["La", "2a", 0, 0, 0], ["Fe", "8c", 0.25, 0.25, 0.25], ["Sb", "24g", 0, 0.1627, 0.3352]], "relaxed_in": "rev-vdW-DF2", "starting_structure": "a calculated one from the Materials Project"}, "notes_on_the_results": {"notes": ["It was stopped before it finished."]}, "run_times": {"this_calculation": ["VASP, check of an input that wasn't run, unfinished, 2 runs: 1 to 2 s each on 32 vCPUs.", "VASP, rev-vdW-DF2 single point (34 atoms, 54 k-points, spin-polarised): 9.8 h on 32 vCPUs (Intel Xeon).", "VASP, rev-vdW-DF2 single point, with its SCF unconverged, 2 runs (34 atoms, 54 k-points, spin-polarised): 8.2 to 8.3 h each on 32 vCPUs (AMD EPYC).", "Together these used 843 vCPU-hours."]}}